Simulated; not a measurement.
{"formula": "FeScIn2O6", "space_group": "R3", "property": "Bader charges", "method": {"name": "r²SCAN+U (U = 2.5 eV on Fe), with Bader's analysis of the density", "program": "our DFT code", "known_error": "In our tests on over 100 crystals, our DFT code's and VASP's mean charges of an element differed by 0.01 e in the median, and by about 0.3 e at most, in perchlorates, where our DFT code's match a calculation with all the electrons."}, "notes": ["A Bader charge is not an oxidation state: in a salt it's usually smaller, and in an alloy it also counts how the atoms share the space.", "Our own script averages the atoms' charges, and gives any maximum of the density on a bond between two like atoms of a non-metal or metalloid to those atoms.", "The remaining notes are on the crystal's structure and ground state.", "In our tests on oxides, the gap in r²SCAN with a U missed measured ones by 0.5 eV on average, and was about as often too wide as too narrow.", "r²SCAN+U can choose the wrong magnetic order, or give one to a crystal that really has none."], "values": {"mean_charges_e": {"Fe": 1.94, "Sc": 2.1, "In": 1.95, "O": -1.32}, "mean_basin_volumes_Å3": {"Fe": 7.9, "Sc": 8.4, "In": 12.0, "O": 13.0}}, "structure": {"cell": {"a": 5.354, "c": 14.276}, "sites": [["Fe", "3a", 0, 0, 0], ["Sc", "3a", 0, 0, 0.4984], ["In", "3a", 0, 0, 0.2136], ["In", "3a", 0, 0, 0.7123], ["O", "9b", 0.0159, 0.3768, 0.2695], ["O", "9b", 0.0183, 0.7146, 0.1005]], "relaxed_in": "r²SCAN+U (U = 2.5 eV on Fe)", "starting_structure": "a calculated one from the Alexandria database"}, "ground_state": {"method": "r²SCAN+U", "program": "our DFT code", "energy_above_hull_meV_per_atom": 55, "magnetic_order": "antiferromagnetic"}, "run_times": {"this_property": ["Our DFT code, r²SCAN+U single point with Bader charges (20 atoms, 200 k-points, spin-polarised): 70 s on 16 vCPUs (AMD EPYC)."]}}